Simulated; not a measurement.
{"formula": "Rb2Li2HfSe4", "space_group": "C2/m", "property": "spin–orbit splittings at the band edges", "method": {"name": "r²SCAN with spin–orbit coupling", "program": "dft", "known_error": "In our tests on 11 semiconductors with no atom heavier than tellurium, r²SCAN's split-off energies were typically 5% under the measured ones (in Carrier and Wei, arXiv:cond-mat/0403409), while its gaps are usually too narrow, and its spin splittings have had only one test against measurement (Sakano et al., arXiv:1205.3005)."}, "notes": ["The bands, and so the gap, were made self-consistent with spin–orbit coupling, with no atom moved.", "The crystal has an inversion, which with time reversal keeps every level twofold, so no band's spins are split.", "The remaining notes are on the crystal's structure and ground state.", "The gap in r²SCAN+rVV10 is typically 20 to 30% too narrow, by our tests."], "caution": "Some of these results are doubtful; see the notes after them.", "values": {"r²SCAN_gap_without_the_coupling_eV": 1.41, "r²SCAN_gap_with_the_coupling_eV": 1.34, "valence_top_at": "Γ", "conduction_bottom_at": "Γ", "valence_spin_splitting_meV": 0, "valence_spin_splitting_coefficient_α_eV_Å": 0, "conduction_spin_splitting_meV": 0, "conduction_spin_splitting_coefficient_α_eV_Å": 0}, "structure": {"cell": {"a": 15.05, "b": 4.046, "c": 7.858, "beta": 109.38}, "sites": [["Rb", "4i", 0.1375, 0, 0.5619], ["Li", "4i", 0.3195, 0, 0.0174], ["Hf", "2a", 0, 0, 0], ["Se", "4i", 0.1873, 0, 0.1654], ["Se", "4i", 0.4854, 0, 0.2233]], "relaxed_in": "r²SCAN+rVV10", "starting_structure": "a calculated one from the Alexandria database"}, "ground_state": {"method": "r²SCAN+rVV10", "program": "dft", "energy_above_hull_meV_per_atom": 0, "magnetic_order": "none"}, "notes_on_the_results": {"notes": ["Without the coupling, the valence edge at Γ has three levels within 471 meV. With it, the second pair of levels there lies 225 meV lower than the first, and the third 637 meV lower. The closest fit to one threefold level has a split-off energy of 377 meV. That doesn't count as a value, since levels so far apart may be unrelated, and fit by chance.", "Without the coupling, the conduction edge isn't a threefold level that lies clear of the other bands, so it gets no split-off energy."]}, "run_times": {"this_property": ["r²SCAN single point, 2 runs (9 atoms): 6 s (48 k-points) and 24 s (200 k-points) on 4 vCPUs (AMD EPYC).", "r²SCAN single point with band energies, 2 runs (9 atoms, 48 k-points): 8 s (bands at 23 k-points) and 42 s (bands at 88 k-points) on 4 vCPUs.", "r²SCAN+SOC single point with band energies (9 atoms, 48 k-points, with a search for the band edges over many further k-points): 19 s on 16 vCPUs (Intel Xeon).", "Together these used 10 vCPU-minutes."]}}